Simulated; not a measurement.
{"formula": "Sm2Co(SO4)2(TeO3)2", "space_group": "P-1", "property": "dielectric response", "method": {"name": "r²SCAN+U (U = 2.3 eV on Co) finite displacements for the vibrations and the Born charges, by forces and Berry phases, and HSE06 perturbation theory for the electronic permittivity, at 0 K, in its magnetic order", "program": "our DFT code", "known_error": "In our tests of this method on magnetic insulators in which HSE06 gave a value, most of them with a U, the electronic permittivity was typically 5% from the measured one (12 crystals, whose mean errors reached 10%), and the static one typically 7% (15, many measured at room temperature, whose mean errors reached 21%), but no tested crystal had 4f in the core."}, "notes": ["The indices and the reflectance, at normal incidence, hold well below the gap and above the vibrations, and the polarisability is by Clausius and Mossotti's relation. A single permittivity is a mean over directions, and the single index and the reflectance follow from the mean electronic permittivity. The principal indices are listed lowest first, and the birefringence is their spread.", "Tensors have x along a and y in the plane of a and b, and a Born tensor is that of the atom at its site's listed position, with a row for each direction of the field. An element's sites are numbered in the structure's order.", "The listed frequencies are harmonic, at Γ and transverse, with each degenerate set given once. Stability away from Γ wasn't calculated.", "The values leave out spin–orbit coupling.", "The remaining notes are on the crystal's structure and ground state.", "Sm is calculated as trivalent, with its 4f electrons held in the core, so their moment and levels are left out. Its PAW file is pslibrary's, regenerated with an added f projector that was set by agreement with VASP.", "Sm's empty 4f level may really lie below the conduction band, and narrow the gap.", "VASP's runs for spin–orbit coupling didn't start from the ground state's filling of the orbitals, and with a U they may have ended in others.", "In our tests on oxides, the gap in r²SCAN with a U missed measured ones by 0.5 eV on average, and was about as often too wide as too narrow.", "The ground state's values with spin–orbit coupling are our DFT code's without it, plus the changes that VASP finds in r²SCAN+U, since our DFT code can't add it with our PAW files that hold 4f electrons in the core.", "r²SCAN+U can choose the wrong magnetic order, or give one to a crystal that really has none."], "caution": "Some of these results are doubtful; see the notes after them.", "values": {"static_permittivity": 8.22, "electronic_permittivity": 3.17, "ionic_permittivity": 5.06, "refractive_index": 1.78, "principal_refractive_indices": [1.72, 1.791, 1.825], "birefringence": 0.105, "reflectance_below_the_gap": 0.079, "electronic_polarisability_Å3_per_formula_unit": 29.7, "static_permittivity_tensor": [[9.25, 0.53, -0.45], [0.53, 7.4, -0.43], [-0.45, -0.43, 8.01]], "electronic_permittivity_tensor": [[3.33, 0.03, -0.01], [0.03, 3.05, -0.12], [-0.01, -0.12, 3.12]], "born_charges_e": [{"site": "Sm", "mean": 4.16, "tensor": [[4.39, -0.08, 0.1], [0.16, 3.94, 0.26], [-0.05, -0.11, 4.15]]}, {"site": "Co", "mean": 2.26, "tensor": [[2.53, -0.03, -0.26], [-0.27, 2.12, -0.32], [-0.11, 0.19, 2.13]]}, {"site": "Te", "mean": 3.36, "tensor": [[3.96, 0.19, -0.15], [0.25, 2.92, -0.77], [0.03, -0.76, 3.18]]}, {"site": "S", "mean": 3.85, "tensor": [[3.85, 0.01, 0.34], [-0.36, 3.84, 0.53], [0.01, 0.67, 3.88]]}, {"site": "O1", "mean": -1.57, "tensor": [[-1.65, -0.45, -0.38], [-0.51, -1.82, -0.09], [-0.33, -0.13, -1.25]]}, {"site": "O2", "mean": -1.71, "tensor": [[-1.23, 0.04, -0.13], [0.11, -1.78, -0.99], [-0.03, -1.02, -2.12]]}, {"site": "O3", "mean": -1.73, "tensor": [[-1.41, 0.13, -0.64], [0.22, -2.04, 0.41], [-0.58, 0.39, -1.75]]}, {"site": "O4", "mean": -1.82, "tensor": [[-2.08, 0.64, 0.33], [0.44, -1.61, 0.22], [-0.08, 0.64, -1.78]]}, {"site": "O5", "mean": -1.97, "tensor": [[-1.61, 0.09, 0.88], [-0.35, -2.03, 0.95], [0.88, 0.51, -2.26]]}, {"site": "O6", "mean": -1.96, "tensor": [[-2.89, -1.05, -0.82], [-0.48, -1.19, -0.05], [-0.37, -0.03, -1.79]]}, {"site": "O7", "mean": -1.74, "tensor": [[-2.6, 0.5, 0.6], [0.66, -1.29, -0.31], [0.58, -0.25, -1.33]]}], "infrared_active_frequencies_cm-1": [87, 100, 123, 133, 156, 161, 169, 184, 193, 203, 223, 245, 246, 266, 288, 384, 408, 423, 469, 482, 586, 597, 633, 656, 694, 761, 988, 1057, 1131, 1165], "permittivity_that_each_adds": [0.05, 0.13, 0.22, 0.23, 0.21, 0.21, 0.7, 0.33, 0.24, 0.18, 0.32, 0.11, 0.44, 0.16, 0.32, 0.07, 0.09, 0.03, 0.18, 0.02, 0.03, 0.04, 0.22, 0.06, 0.15, 0.05, 0.03, 0.05, 0.1, 0.1], "other_optical_frequencies_cm-1": [58, 83, 96, 112, 134, 144, 149, 164, 173, 185, 191, 224, 227, 265, 309, 367, 411, 432, 454, 481, 594, 599, 644, 657, 705, 772, 1003, 1083, 1138, 1153], "highest_polar_longitudinal_frequency_cm-1": 1228}, "structure": {"cell": {"a": 5.333, "b": 7.908, "c": 8.184, "alpha": 64.69, "beta": 72.67, "gamma": 86.44}, "sites": [["Sm", "2i", 0.0861, 0.2503, 0.5179], ["Co", "1a", 0, 0, 0], ["Te", "2i", 0.4808, 0.7313, 0.1572], ["S", "2i", 0.2239, 0.7528, 0.7519], ["O", "2i", 0.0791, 0.5945, 0.7616], ["O", "2i", 0.1234, 0.778, 0.9273], ["O", "2i", 0.1789, 0.9213, 0.5875], ["O", "2i", 0.2524, 0.9234, 0.1646], ["O", "2i", 0.2535, 0.5655, 0.3926], ["O", "2i", 0.2798, 0.1913, 0.7556], ["O", "2i", 0.4928, 0.2752, 0.2827]], "relaxed_in": "r²SCAN+U (U = 2.3 eV on Co)", "starting_structure": "a calculated one from the Materials Project"}, "ground_state": {"method": "r²SCAN+U", "program": "our DFT code", "energy_above_hull_meV_per_atom": 0, "magnetic_order_without_4f_moments": "ferromagnetic", "kind_of_order_is_decided_in_this_method": false}, "notes_on_the_results": {"notes": ["Perturbation theory here doesn't take r²SCAN with spin, so the electronic permittivity is HSE06's, on the same structure. The field's k-mesh was a little too coarse. So HSE06's response is corrected by half of the change that PBEsol+U shows from that mesh to a converged one, since HSE06's electronic permittivity changed by about that share in our tests. Uncorrected, the mean electronic permittivity is 3.15.", "Of the 5.06 that the ions add to the mean permittivity, 0.70 comes from the vibration at 169 cm⁻¹ (kinetic energy 61% O and 16% Sm) and 0.44 from that at 246 cm⁻¹ (54% O and 37% Co). The lowest vibration that adds 0.1 or more is at 100 cm⁻¹ (42% Te, 31% Sm and 18% O), and adds 0.13. The polar vibrations' mean frequency, weighted by what each adds and taken over inverse squares, is 198 cm⁻¹. That leaves out those under 100 cm⁻¹, which together add only 0.05.", "The lowest optical vibration's kinetic energy is 55% O and 28% Sm, and the highest one's 55% O and 45% S.", "The structure's symmetry forbids piezoelectricity.", "For comparison, the crystal was relaxed again and calculated wholly in PBEsol, with a U of 3.32 eV on Co. Its volume there is 2.9% smaller. Its gap on the k-mesh is then 2.77 eV. That gives a mean electronic permittivity of 3.69 and a static one of 9.92, with the lowest vibration at 67 cm⁻¹. That relaxation, and any run in PBEsol with phonons or Berry phases, count in this record's times, but not in its values.", "The remaining notes are on the crystal's structure and ground state.", "The magnetic order is undecided, since the lowest states are too close to rank with confidence.", "The gap depends on the order: in r²SCAN+U and on the same k-points, another state, with opposed spins and no net moment, has a gap that is 0.08 eV wider."]}, "run_times": {"this_property": ["Our DFT code, r²SCAN+U finite-difference Γ-point phonons with their ground state (21 atoms, 45 k-points, spin-polarised): 63 min on 16 vCPUs (AMD EPYC).", "Our DFT code, r²SCAN+U single point with Berry-phase polarisation, 64 runs (21 atoms, 45 k-points, spin-polarised): 15 to 33 s each on 16 vCPUs (AMD EPYC), summing to 26 min.", "Our DFT code, HSE06 single point (21 atoms, 12 k-points, spin-polarised): 5.5 min on 16 vCPUs (AMD EPYC).", "Our DFT code, HSE06 DFPT permittivity and Born charges with their ground state (21 atoms, 12 k-points, spin-polarised): 23 min on 32 vCPUs (AMD EPYC).", "Our DFT code, PBEsol+U single point, 4 runs (21 atoms, spin-polarised): from 17 s to 1.8 min (both of those: 45 k-points) on 16 vCPUs (AMD EPYC), summing to 3.7 min.", "Our DFT code, PBEsol+U single point, 4 runs (21 atoms, 24 k-points, spin-polarised, light settings): 17 to 33 s each on 4 vCPUs (AMD EPYC), summing to 91 s.", "Our DFT code, PBEsol+U search for the lowest filling of the orbitals, 3 runs (21 atoms, 12 k-points, spin-polarised, light settings): 13 to 81 s each on 4 vCPUs (AMD EPYC), summing to 1.9 min.", "Our DFT code, PBEsol+U single point with band energies, 5 runs (21 atoms, 140 k-points, spin-polarised): from 39 s (bands at 59 k-points) to 64 s (bands at 152 k-points) on 16 vCPUs (AMD EPYC), summing to 4.2 min.", "Our DFT code, PBEsol+U DFPT permittivity and Born charges with their ground state, 2 runs (21 atoms, spin-polarised): 72 s (12 k-points) and 3.0 min (45 k-points) on 16 vCPUs (AMD EPYC).", "Our DFT code, PBEsol+U relaxation (21 atoms, 45 k-points, spin-polarised, 15 steps): 4.0 min on 16 vCPUs (AMD EPYC).", "Our DFT code, PBEsol+U DFPT Γ-point phonons, permittivity and Born charges with their ground state (21 atoms, 45 k-points, spin-polarised): 46 min on 16 vCPUs (AMD EPYC).", "Together these used 54 vCPU-hours."]}}